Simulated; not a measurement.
{"formula": "Zr2Ni9Al", "space_group": "P4/mmm", "property": "Bader charges", "method": {"name": "r²SCAN, with Bader's analysis of the density", "program": "our DFT code", "known_error": "In our tests on over 100 crystals, our DFT code's and VASP's mean charges of an element differed by 0.01 e in the median, and by about 0.3 e at most, in perchlorates, where our DFT code's match a calculation with all the electrons."}, "notes": ["Sites are numbered by element in the order of the structure's list, and are given only where an element's atoms differ by 0.05 e or more.", "A Bader charge is not an oxidation state: in a salt it's usually smaller, and in an alloy it also counts how the atoms share the space.", "Our own script averages the atoms' charges, and gives any maximum of the density on a bond between two like atoms of a non-metal or metalloid to those atoms.", "Electrons between the atoms, as in an electride, count as an atom's unless the density has a maximum there."], "caution": "The crystal's structure or ground state is in some doubt; see the notes after the results.", "structure": {"cell": {"a": 3.676, "c": 10.817}, "sites": [["Zr", "2g", 0, 0, 0.3251], ["Ni", "1c", 0.5, 0.5, 0], ["Ni", "2e", 0, 0.5, 0.5], ["Ni", "2h", 0.5, 0.5, 0.3271], ["Ni", "4i", 0, 0.5, 0.1532], ["Al", "1a", 0, 0, 0]], "relaxed_in": "r²SCAN", "starting_structure": "a calculated one from the Alexandria database"}, "values": {"mean_charges_e": {"Zr": 1.57, "Ni": -0.57, "Al": 1.96}, "charges_of_unlike_sites_e": {"Ni1": -0.47, "Ni2": -0.51, "Ni3": -0.53, "Ni4": -0.64}, "mean_basin_volumes_Å3": {"Zr": 11.9, "Ni": 13.0, "Al": 5.4}}, "ground_state": {"method": "r²SCAN", "program": "our DFT code", "energy_above_hull_meV_per_atom": 17, "magnetic_order": "ferromagnetic", "kind_of_order_is_decided_in_this_method": false}, "notes_on_the_results": {"notes": ["The remaining notes are on the crystal's structure and ground state.", "The magnetic order is undecided, since the lowest states are too close to rank with confidence. DFT often gives a metal weak moments that the real one lacks, so this one's may not be real."]}, "run_times": {"this_property": ["Our DFT code, r²SCAN single point with Bader charges (12 atoms, 784 k-points, spin-polarised): 48 s on 16 vCPUs (AMD EPYC)."]}}